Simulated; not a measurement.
{"formula": "RbK3U2Te6", "space_group": "C2/m", "property": "relaxed structure and formation energy", "method": {"name": "r²SCAN+rVV10", "program": "dft", "known_error": "On compounds of Pa to Cm in our tests, with or without rVV10, it missed over 50 measured formation enthalpies by 0.07 to 0.08 eV per atom and 147 volumes by 2.2% on average. Its competing phases and elements may have used any of our builds. Put on one zero, their energies agreed within 0.13 meV per atom in nine of ten, but about one magnetic run in fifty ended in another state."}, "notes": ["A learned potential took the relaxation's first steps, and DFT finished it. No distortion of lower symmetry was looked for, except any that an order of spins or orbitals brings, so the crystal may be unstable against one.", "The values with spin–orbit coupling rest on a further run, with no atom moved and the spins started along c. All the others leave it out. With Pa to Cm we haven't tested the coupling's effect on the formation energy against measurement, and it can differ much between functionals and between programs.", "The hull is built from a list of measured and predicted phases of these elements, in the same method. Most of those were relaxed by a learned potential and then loosely by DFT, which in a few left the potential's cell as it was.", "In our tests the cohesive energies of Th to Cm missed by up to 1 eV per atom.", "A label such as K1 counts that element's sites, in the structure's order.", "The formation energy is relative to bcc Rb, bcc K, α-U and trigonal Te.", "Our list of phases has no other structure of this formula, so none was compared.", "A partly filled 5f shell has several states in r²SCAN, and a calculation can end in one that is up to 0.1 eV per atom above the lowest, with another gap and another ranking of the magnetic orders. In our tests, r²SCAN's volumes for metals with moments on uranium ran from 4% too small to 7% too large.", "The moments on uranium are the spins alone, without the orbital moment, which opposes the spin and is usually as large or larger. The real moments on uranium, and their order, may be quite different, and in many such metals they vanish.", "Uranium has no stable isotope, so this crystal is radioactive.", "Its two gaps alone don't show whether spin–orbit coupling has inverted the bands.", "r²SCAN+rVV10 can give a metal moments that are too large, or that the real one lacks, and can choose the wrong order."], "caution": "Some of these results are doubtful; see the notes after them.", "structure": {"cell": {"a": 8.001, "b": 13.935, "c": 8.658, "beta": 108.77}, "sites": [["Rb", "2a", 0, 0, 0], ["K", "2d", 0, 0.5, 0.5], ["K", "4g", 0, 0.345, 0], ["U", "4h", 0, 0.1673, 0.5], ["Te", "4i", 0.2103, 0, 0.7084], ["Te", "8j", 0.2426, 0.1849, 0.2855]], "relaxed_in": "r²SCAN+rVV10", "before_relaxation": {"source": "a calculated one, made by putting other elements into a structure from the Materials Project or the Crystallography Open Database and relaxing it with the learned potential PET-OMat", "space_group": "C2/m", "cell": {"a": 8.122, "b": 14.085, "c": 8.758, "beta": 108.42}, "sites": [["Rb", "2a", 0, 0, 0], ["K", "2d", 0, 0.5, 0.5], ["K", "4g", 0, 0.3439, 0], ["U", "4h", 0, 0.1675, 0.5], ["Te", "4i", 0.2042, 0, 0.7038], ["Te", "8j", 0.2428, 0.187, 0.2906]]}}, "values": {"formation_energy_eV_per_atom": -1.227, "energy_above_hull_meV_per_atom": 0, "cohesive_energy_eV_per_atom": 3.78, "band_gap_eV": 0.0, "states_at_fermi_level_per_eV_per_atom": 0.18, "unenhanced_sommerfeld_coefficient_mJ_per_K2_per_mol_of_atoms": 0.41, "density_g_per_cm3": 5.25, "volume_Å3_per_atom": 38.08, "magnetic_order": "ferromagnetic", "kind_of_order_is_decided_in_this_method": false, "net_moment_μB_per_formula_unit": 4.0, "formation_energy_with_spin_orbit_eV_per_atom": -1.227, "band_gap_with_spin_orbit_eV": 0.09, "dimensions_of_bonding": 3, "is_polar": false, "nearest_neighbours_Å": {"U–Te": 3.08, "K–Te": 3.36, "Rb–Te": 3.46}, "neighbours": {"Rb": "6 Te (2 at 3.46 and 4 at 3.67 Å) [RbTe₆ octahedron, angles 78 to 102°]", "K1": "6 Te (2 at 3.36 and 4 at 3.45 Å) [KTe₆ octahedron, angles 83 to 97°]", "K2": "6 Te (2 at 3.43, 2 at 3.56 and 2 at 3.71 Å) [KTe₆ octahedron, angles 76 to 105°]", "U": "6 Te (2 at 3.08, 2 at 3.09 and 2 at 3.10 Å) [UTe₆ octahedron, angles 82 to 96°]", "Te1": "2 U at 3.09 Å, 3 K (1 at 3.36 and 2 at 3.56 Å) and 1 Rb at 3.46 Å", "Te2": "2 U at 3.08 and 3.10 Å (97° apart), 3 K (1 at 3.43, 1 at 3.45 and 1 at 3.71 Å) and 1 Rb at 3.67 Å"}, "lowest_mixture_of_other_formulas": [{"formula": "K2UTe3", "space_group": "C2/m", "share_of_atoms": 0.75, "formation_energy_eV_per_atom": -1.228, "structure_is_from": "the Materials Project"}, {"formula": "Rb2UTe3", "space_group": "C2/m", "share_of_atoms": 0.25, "formation_energy_eV_per_atom": -1.212, "structure_is_from": "the Materials Project"}], "energy_above_that_mixture_meV_per_atom": -3}, "notes_on_the_results": {"notes": ["The states at the Fermi level are averaged over about 0.1 eV. Its bands overlap so little that this average may be what gives it most of them, so they and the Sommerfeld coefficient are only rough.", "Through its 6 Te, U shares edges with 3 U. That count leaves out Rb and K.", "The magnetic order is undecided, since an order that lay near or below parallel spins in rougher runs has no final run on this structure.", "The gap depends on the magnetic order: on the k-points of the final runs in r²SCAN+rVV10, an order with opposed spins at +14.0 meV per U has a gap of about 0.4 eV, where the given order has none.", "Any gap is under 0.05 eV, as the valence and conduction bands touch or nearly do. DFT can miss strong correlation in the 5f bands of uranium, so the real states at the Fermi level may be quite different.", "Spin–orbit coupling's changes are from two runs, with it and without it. The run without it is a repeat by direct minimisation, since a first one ended in another state. The run without it has the ground state's energy to within 3 meV per atom, and no repeat with it ended clearly lower, though a few starts can't rule out a lower state. The first runs, with the coupling and without it, were on the DFT code, and the repeats on 0.2.0.", "Its bands, in r²SCAN+rVV10, touch or overlap only slightly, and that functional can close a real gap."]}, "run_times": {"relaxation_and_ground_state": ["The learned potential PET-OMat, first guess at the structure, which DFT may not use (12 atoms): 12 s on 4 vCPUs (Intel Xeon).", "r²SCAN+rVV10 single point (12 atoms, 3×3×3 k-mesh, spin-polarised): 2.2 min on 4 vCPUs (Intel Xeon).", "r²SCAN+rVV10 single point, 7 runs (spin-polarised): from 18 s (12 atoms, 100 k-points, light settings) to 93 s (12 atoms, 128 k-points) on 16 vCPUs, summing to 6.0 min.", "r²SCAN+rVV10 relaxation, 8 runs (spin-polarised): from 4.0 min (12 atoms, 200 k-points, 2 steps) to 1.9 h (24 atoms, 100 k-points, 10 steps) on 16 vCPUs, summing to 3.4 h.", "r²SCAN+rVV10 single point, 13 runs: from 10 s (12 atoms, 90 k-points, light settings) to 2.7 min (12 atoms, 210 k-points, spin-polarised) on 16 vCPUs (Intel Xeon), summing to 13 min.", "r²SCAN+rVV10 single point with band energies, 4 runs (12 atoms, 210 k-points, spin-polarised): from 1.8 min (bands at 8 k-points) to 2.4 min (bands at 34 k-points) on 16 vCPUs (Intel Xeon), summing to 8.8 min.", "r²SCAN+rVV10 single point with density of states, 4 runs (12 atoms, 48 k-points, 384-point k-mesh for the density of states, spin-polarised): 89 s to 16 min each on 16 vCPUs (Intel Xeon), summing to 21 min.", "r²SCAN+rVV10+SOC single point with density of states, 3 runs (12 atoms, 48 k-points, 384-point k-mesh for the density of states): 13 to 23 min each on 16 vCPUs (Intel Xeon), summing to 55 min.", "r²SCAN+rVV10+SOC single point with band energies, 2 runs (12 atoms, 48 k-points): 45 s (bands at 19 k-points) and 2.0 min (with a search for the band edges over many further k-points) on 16 vCPUs.", "Together these used 84 vCPU-hours."]}}